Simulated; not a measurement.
{"formula": "NaH5P2O6", "space_group": "Cc", "property": "relaxed structure and formation energy", "method": {"name": "r²SCAN", "program": "dft", "known_error": "On oxides and halides in our tests, it missed measured formation enthalpies by 0.07 eV per atom and volumes by 1% on average. Its competing phases and elements may have used any of our builds. Put on one zero, their energies agreed within 0.13 meV per atom in nine of ten, but about one magnetic run in fifty ended in another state."}, "notes": ["A learned potential took the relaxation's first steps, and DFT finished it. No distortion of lower symmetry was looked for, except any that an order of spins or orbitals brings, so the crystal may be unstable against one.", "The hull is built from a list of measured and predicted phases of these elements, in the same method. Most of those were relaxed by a learned potential and then loosely by DFT, which in a few left the potential's cell as it was.", "The formation energy leaves out zero-point energy, which matters with so much hydrogen.", "A label such as H1 counts that element's sites, in the structure's order.", "The formation energy is relative to bcc Na, H₂ molecules, black P (measured enthalpies usually start from red P or else from white P, which lies higher) and O₂ molecules.", "Our list of phases has no other structure of this formula, so none was compared.", "The gap in r²SCAN is typically 20 to 30% too narrow, by our tests."], "values": {"formation_energy_eV_per_atom": -1.561, "energy_above_hull_meV_per_atom": 7, "cohesive_energy_eV_per_atom": 4.17, "band_gap_eV": 6.92, "gap_is_direct": true, "least_direct_gap_eV": 6.92, "density_g_per_cm3": 2.16, "volume_Å3_per_atom": 10.19, "magnetic_order": "none", "dimensions_of_bonding": 3, "is_polar": true, "nearest_neighbours_Å": {"H–O": 1.01, "H–P": 1.39, "P–O": 1.5, "Na–O": 2.36}, "neighbours": {"Na": "6 O at 2.36 to 2.46 Å [NaO₆ octahedron, angles 83 to 95°]", "H1": "1 O at 1.01 Å, facing 1 O at 1.55 Å (O–H···O 173°)", "H2 and H4": "1 P at 1.39 Å", "H3": "1 O at 1.04 Å, facing 1 O at 1.46 Å (O–H···O 172°)", "H5": "2 O at 1.06 and 1.39 Å (176° apart)", "P1 and P2": "1 H at 1.39 Å and 3 O at 1.50 to 1.58 Å", "O1, O3 and O5": "1 H at 1.01 to 1.06 Å, 1 P at 1.55 to 1.58 Å and 1 Na at 2.42 to 2.46 Å", "O2 and O4": "1 H at 1.39 to 1.46 Å, 1 P at 1.51 Å and 1 Na at 2.36 to 2.38 Å", "O6": "1 P at 1.50 Å and 1 Na at 2.37 Å"}, "lowest_mixture_of_other_formulas": [{"formula": "Na(H3PO4)(H2PO4)", "space_group": "P2_1/c", "share_of_atoms": 0.571, "formation_energy_eV_per_atom": -1.775, "structure_is_from": "the Materials Project"}, {"formula": "NaH2PO4", "space_group": "P2_1/c", "share_of_atoms": 0.286, "formation_energy_eV_per_atom": -1.922, "structure_is_from": "the Materials Project"}, {"formula": "PH3", "space_group": "Pnma", "share_of_atoms": 0.143, "formation_energy_eV_per_atom": -0.032, "structure_is_from": "our own calculations"}], "energy_above_that_mixture_meV_per_atom": 7}, "structure": {"cell": {"a": 10.233, "b": 5.887, "c": 9.473, "beta": 90.87}, "sites": [["Na", "4a", 0, 0.0253, 0], ["H", "4a", 0.0168, 0.33, 0.7182], ["H", "4a", 0.1657, 0.5068, 0.9435], ["H", "4a", 0.1743, 0.1444, 0.2662], ["H", "4a", 0.3325, 0.0121, 0.0474], ["H", "4a", 0.3427, 0.3218, 0.7622], ["P", "4a", 0.1728, 0.503, 0.0905], ["P", "4a", 0.3373, -0.0054, 0.401], ["O", "4a", 0.0687, 0.3092, 0.6288], ["O", "4a", 0.1309, 0.2715, 0.1417], ["O", "4a", 0.1928, 0.0428, 0.3543], ["O", "4a", 0.3091, 0.4213, 0.6335], ["O", "4a", 0.3735, 0.2534, 0.8613], ["O", "4a", 0.4321, 0.1703, 0.352]], "relaxed_in": "r²SCAN", "before_relaxation": {"source": "a calculated one from the Materials Project", "space_group": "Cc", "cell": {"a": 10.466, "b": 5.966, "c": 9.889, "beta": 90.85}, "sites": [["Na", "4a", 0, 0.0176, 0], ["H", "4a", 0.0192, 0.3427, 0.7142], ["H", "4a", 0.171, 0.4973, 0.9495], ["H", "4a", 0.1788, 0.1547, 0.2586], ["H", "4a", 0.3366, 0.0022, 0.0342], ["H", "4a", 0.3393, 0.3127, 0.7603], ["P", "4a", 0.1759, 0.4945, 0.0912], ["P", "4a", 0.3399, 0.0059, 0.3931], ["O", "4a", 0.0673, 0.327, 0.625], ["O", "4a", 0.1386, 0.26, 0.1382], ["O", "4a", 0.1988, 0.0651, 0.3511], ["O", "4a", 0.3077, 0.4233, 0.6361], ["O", "4a", 0.3714, 0.2432, 0.8542], ["O", "4a", 0.4388, 0.1727, 0.3468]]}}, "notes_on_the_results": {"notes": ["Through its 6 O, Na shares corners with 6 P. Through its 3 O, each P shares corners with 3 Na.", "No moments survive from a start with parallel spins.", "The band gap is direct, at Γ."]}, "run_times": {"relaxation_and_ground_state": ["The learned potential PET-MAD, first guess at the structure, which DFT may not use (28 atoms): 22 s on 4 vCPUs (AMD EPYC).", "r²SCAN single point, 2 runs (28 atoms): 18 s (36 k-points, spin-polarised) and 32 s (128 k-points) on 4 vCPUs (AMD EPYC).", "r²SCAN relaxation (28 atoms, 36 k-points, 7 steps): 43 s on 4 vCPUs (Intel Xeon Platinum 8259CL).", "r²SCAN single point with band energies (28 atoms, 36 k-points, bands at 73 k-points): 9 s on 16 vCPUs (AMD EPYC).", "r²SCAN single point with band energies (28 atoms, 36 k-points, bands at 5 k-points): 3 s on one H100 GPU.", "Together these used 10 vCPU-minutes and 3 s of an H100."]}}